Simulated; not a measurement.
{"formula": "La3Mg3IrAu2", "space_group": "P-62m", "property": "plasma frequency and Fermi velocity", "method": {"name": "r²SCAN", "program": "The DFT code and BoltzTraP2 26.3.1", "known_error": "In our tests on 28 metals, its plasma frequencies missed the measured ones by 13% in the median and were mostly too high, most of all in the magnets Fe and FeSn, at 1.7 and 2.6 times the measured."}, "notes": ["BoltzTraP2 interpolated the bands from 209 irreducible k-points. The sums over the Fermi surface are at 300 K, without spin–orbit coupling. The plasma frequency is Drude's, unscreened. All electrons are taken to have one mean free path λ, which isn't calculated. Correlations that make electrons heavier are left out."], "structure": {"cell": {"a": 7.632, "c": 4.383}, "sites": [["La", "3f", 0.3975, 0, 0], ["Mg", "3g", 0.7704, 0, 0.5], ["Ir", "1a", 0, 0, 0], ["Au", "2d", "1/3", "2/3", 0.5]], "relaxed_in": "r²SCAN", "starting_structure": "a calculated one from the Open Quantum Materials Database"}, "values": {"plasma_frequency_eV": 3.67, "rms_fermi_velocity_1e5_m_per_s": 4.06, "resistivity_times_mean_free_path_1e-16_ohm_m2": 15.5, "lowest_plasma_frequency_eV": 3.18, "highest_plasma_frequency_eV": 4.49, "resistivity_times_mean_free_path_along_best_axis_1e-16_ohm_m2": 10.7, "resistivity_times_mean_free_path_along_worst_axis_1e-16_ohm_m2": 20.0}, "ground_state": {"method": "r²SCAN", "program": "dft", "energy_above_hull_meV_per_atom": 26, "magnetic_order": "none"}, "notes_on_the_results": {"notes": ["The plasma frequency is 3.18 eV in the ab plane and 4.49 along c, with a root mean square of 3.67. On their own k-mesh, these sums have 0.77 states per eV and atom at the Fermi level.", "The resistivity times λ is 20.0 × 10⁻¹⁶ Ω m² in the ab plane and 10.7 along c, with a harmonic mean of 15.5."]}, "run_times": {"this_property": ["r²SCAN single point with band energies, 2 runs (9 atoms, 225 k-points): 27 s (bands at 42 k-points) and 39 s (bands at 96 k-points) on 4 vCPUs (AMD EPYC).", "r²SCAN single point with band energies, 3 runs (9 atoms, 225 k-points): from 15 s (bands at 209 k-points) to 26 s (bands at 320 k-points) on 16 vCPUs (AMD EPYC), summing to 62 s.", "BoltzTraP2, band interpolation and Boltzmann transport, 3 runs (9 atoms, 6 bands): from 3 s (96 irreducible k-points) to 4 s (209 irreducible k-points) on 4 vCPUs (AMD EPYC), summing to 11 s.", "Together these used 22 vCPU-minutes."]}}